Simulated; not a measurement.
{"film": "amorphous InGaZnO₄ (cooled at 270 K/ps)", "defect": "one H in an oxygen vacancy", "method": "Plane-wave PAW DFT in VASP 6.6.1, with the potentials In_d, Ga_d_GW, Zn, O and H, at 450 eV, in a periodic amorphous cell of about 72 metal atoms, made self-consistent at the one k-point (¼, ¼, ¼). Each run begins with a rough one in PBEsol, which in a charged cell gives a BRMIX warning, as it starts from neutral atoms. Every run is a single point at a structure that r²SCAN relaxed in our DFT code, in a cell that a learned potential had quenched. A defect's structure is a minimum from a search about one site. It needn't be the lowest there, nor its charge the stable one. The cell has one defect for about 100 O, and a uniform background cancels any charge. Its O are matched to the perfect film's by the least movement, which also names any vacant site, and a distance from the defect is from the nearest of that site and its H. r²SCAN and LAK are meta-GGAs, and HSE06 is a screened hybrid. A shift is a core electron's binding energy, as XPS sees it, less its element's mean in the perfect cell. An initial-state shift has no hole, and is that of the depth of r²SCAN's 1s level, for the metals too. A shift with the hole comes from the cost in total energy of taking an electron from one atom's O 1s, In 3d, Ga 2p or Zn 2p shell and out of the cell, while the valence electrons relax, without spin, and the atoms and the other core electrons are held. That cost less the 1s level's depth is set against its mean over eight O, or two atoms of that metal, drawn at random from the perfect cell, and the difference is added to the initial-state shift. A defect's cell is aligned with the perfect one on the levels of the half of the atoms that lie furthest from the defect. The atoms described are any hydroxyl's O, the nearest metal to any H on metal and, where electrons are trapped, the nearby metal or pair of metals whose spheres gain most s electrons in r²SCAN. Beside an H, those must also match the metals that hold the electrons in our DFT code. If that leaves no O or no metal, the most changed one is added, which is that within 4 Å whose 1s level the defect moves most, up or down. In, Ga and Zn count as bonded to O within 2.65, 2.35 and 2.5 Å, and to H within 2.45, 2.2 and 2.25, and H to O within 1.3.", "film's_making": "The film is modelled by 8 cubic, periodic and stoichiometric cells of 168 atoms, with no surface and no hydrogen of their own. A learned potential cooled each from a melt, at 270 K/ps from 1,900 to 700 K, at no pressure. r²SCAN relaxed the cells to zero pressure, though a cube keeps a shear stress of about 1 GPa, and aged them: it put a vacancy (neutral, and +2) or a proton at each O, or a hydride beside each metal atom, relaxed, undid that and relaxed again, and kept any form that was over 0.04 eV lower with no O–O or metal–metal bond. A wider search can still find lower ones. A sputtered or ALD film isn't made so, and its structure may differ.", "known_errors": "An initial-state shift can have the wrong sign beside a defect: in our first 450 or so defects, r²SCAN's hole added 0.4 to 1.0 eV at a hydroxyl, and took 0.3 to 1.0 eV from a metal with trapped electrons, 0.2 ± 0.1 from a hydride's metal and 0.1 ± 0.2 from an O beside a vacancy. Beside a charged defect that was alone, with no free carriers, the shifts would be roughly 0.2 eV higher for each positive charge and lower for each negative one, which can be 100% of them, and that isn't added. The few drawn atoms leave the zero of the shifts with a hole unsure by about 0.04 eV, or 8% of a shift of 0.5 eV. In five defects' cells, a cutoff of 600 eV or four k-points moved r²SCAN's shifts by at most 0.01 eV, or 2% of their mean size. Between gases, such shifts were within about 5% of those of PySCF with all electrons, though each metal had only two or three gases. No larger cell was tried, and no second code has repeated a film.", "lab_check": "Against hydroxyls' measured O 1s shifts in eight crystalline hydroxides and oxyhydroxides, r²SCAN's were 14% (0.16 eV) off on average, mostly too small, which passes our bar of 25%. LAK's and HSE06's were 12% off. In amorphous InGaZnO₄, ZnGa₂O₄ and ZnAl₂O₄, seven separations of O 1s from a metal's line, less the same in that metal's own oxide, were 92% (0.23 eV) off in r²SCAN, which misses that bar, though the sources themselves scatter by 0.1 to 0.3 eV. The shifts of metal–metal bonds in GaSe and InSe had the right sign and were 33% too small, but are too few for a test. No shift at a vacancy or a hydride was checked.", "series": "XPS shifts: single H atoms in oxygen vacancies in amorphous InGaZnO₄ (cooled at 270 K/ps)", "cell": {"name": "cell 2, site 146", "atoms_with_no_defect": "In24 Ga24 Zn24 O96", "side_Å": 13.05, "film's_density_g/cm³": 5.75}, "charge": "−1", "hydrogen_is": "H on metal", "metals_about_the_vacant_site_in_the_perfect_film": "InGaZn2", "atoms_within_4_Å_of_the_defect_or_described_below,_by_their_numbers_in_this_cell,_xyz_in_Å": "the vacant site: 0.08 -0.33 -0.34; H 167: 0.00 0.00 0.00; Ga 26: -1.10 -0.01 1.09; Zn 63: 2.34 -1.20 -0.34; Zn 59: -1.34 -1.14 -2.27; O 159: -1.49 0.69 -2.33; O 87: -2.78 0.11 0.19; O 88: 2.46 -0.02 -1.78; O 109: -1.21 -1.56 2.04; O 76: 2.45 -0.54 1.37; O 155: 1.57 2.41 0.00; In 21: 1.34 1.71 -2.04; O 79: -1.44 1.47 2.20; Ga 41: -2.74 1.37 -1.18; O 92: 2.20 -2.90 -1.07; In 8: 2.74 1.53 1.49; O 122: -2.07 -2.77 -1.86; O 125: -0.10 -2.01 -3.53; O 113: -2.19 2.95 -0.41; O 94: 1.31 1.61 3.27; Zn 69: 1.62 -3.03 -2.86", "about_this_form": ["In r²SCAN this form's highest filled level lies over the conduction edge or within 0.3 eV of it, so in a larger cell the band may take its electrons.", "Its H is bonded as at charge +1, and metals nearby trap the two further electrons. Except in Ga-rich films with no In, such forms nearly always lie over their site's form at +1 in HSE06, even with the Fermi level at the conduction edge."], "atoms": [{"line": "O 1s of atom 159", "is": "the most changed O within 4 Å", "neighbours_(and_how_many_O_each_metal_has)": "Ga at 1.83 Å (4 O), Zn at 1.83 Å (3 O), Zn at 1.94 Å (4 O)", "from_the_defect_Å": 2.72, "in_the_perfect_film": "Ga at 1.87 Å (4 O), Zn at 1.91 Å (4 O), Zn at 2.07 Å (4 O), In at 2.39 Å (5 O)", "moved_from_there_Å": 0.28, "initial-state_shift_in_r²SCAN_eV": 0.39, "of_which_the_change_from_the_perfect_film_eV": -0.44, "shift_with_the_hole_eV": {"r²SCAN": 0.46, "LAK": 0.41, "HSE06": 0.44}}, {"line": "Ga 2p of atom 26", "is": "the nearest metal to an H on metal", "neighbours": "O at 1.82, 1.87 and 1.91 Å; H at 1.55 Å; nearest metal Ga at 3.12 Å", "from_the_defect_Å": 1.55, "in_the_perfect_film": "O at 1.80, 1.84, 1.85 and 1.91 Å; nearest metal Zn at 3.11 Å", "moved_from_there_Å": 0.07, "initial-state_shift_in_r²SCAN_eV": 0.14, "of_which_the_change_from_the_perfect_film_eV": -0.03, "shift_with_the_hole_eV": {"r²SCAN": 0.01, "LAK": -0.01, "HSE06": -0.03}}, {"line": "In 3d of atom 21", "is": "a metal with a share of the trapped electrons", "neighbours": "O at 2.07, 2.17 and 2.43 Å; nearest metal Zn at 2.87 Å", "from_the_defect_Å": 2.94, "in_the_perfect_film": "O at 2.05, 2.05, 2.11, 2.20 and 2.39 Å; nearest metal Zn at 3.03 Å", "moved_from_there_Å": 0.81, "s_electrons_gained_in_r²SCAN": 0.26, "initial-state_shift_in_r²SCAN_eV": 0.01, "of_which_the_change_from_the_perfect_film_eV": 0.0, "shift_with_the_hole_eV": {"r²SCAN": -0.66, "LAK": -0.66, "HSE06": -0.75}}], "other_atoms_within_4_Å": {"columns": "the atom (and its neighbours), its distance from the defect in Å, its initial-state shift in r²SCAN, and the change in that from the perfect film, in eV", "rows": ["Zn 63 (3 O, was 4 O) 2.43 -0.06 0.56", "Zn 59 (3 O, was 4 O) 2.52 0.84 0.55", "O 87 (Ga3) 2.79 0.67 -0.09", "O 88 (In2Zn) 2.80 -0.59 0.08", "O 109 (InGaZn) 2.84 0.02 -0.03", "O 76 (In2Zn) 2.86 -0.49 0.30", "O 155 (In3) 2.88 -0.25 0.37", "O 79 (InGa2) 3.01 0.21 -0.09", "Ga 41 (4 O) 3.28 0.27 -0.24", "O 92 (InZn2) 3.41 -0.19 0.00", "In 8 (6 O) 3.48 -0.17 0.32", "O 122 (InGaZn) 3.59 -0.14 0.02", "O 125 (InGaZn2) 3.61 0.35 0.08", "O 113 (InGa2) 3.69 0.61 -0.07", "O 94 (InGa2, was In2Ga2) 3.88 0.14 0.21", "Zn 69 (4 O) 4.00 -0.14 0.07"]}, "initial-state_shifts_in_r²SCAN_of_the_cell's_95_O": {"mean_change_from_the_perfect_film_of_the_12_within_4_Å_eV": 0.03, "greatest_eV": {"here": 0.9, "at_the_same_sites_in_the_perfect_film": 0.89}, "number_over_+0.8_eV": {"here": 1, "at_the_same_sites_in_the_perfect_film": 3}}, "rough_addition_to_the_shifts_beside_the_defect_if_it_were_alone,_with_no_background_or_free_carriers,_as_a_point_charge_in_the_film's_calculated_static_permittivity_eV": -0.21, "mean_seconds_for_one_hole_on_16_vCPUs,_with_the_last_two_starting_from_r²SCAN's_orbitals": {"the start in PBEsol": 277, "r²SCAN": 407, "LAK": 464, "HSE06": 2726}, "run_times": ["r²SCAN ground state, with core levels and field gradients, in VASP, 2 runs (168 atoms): 799 to 1,071 s each on 16 vCPUs (AMD EPYC).", "single points with a core hole in r²SCAN, then LAK, then HSE06, in VASP, 3 runs (168 atoms): 3,259 to 4,547 s each on 16 vCPUs (AMD EPYC, Intel Xeon).", "LAK ground state, with core levels and field gradients, in VASP (168 atoms): 1,112 s on 16 vCPUs (AMD EPYC).", "HSE06 ground state, with core levels and field gradients, in VASP (168 atoms): 4,480 s on 16 vCPUs (AMD EPYC)."]}